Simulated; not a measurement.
{"formula": "Ti2Pd5Au", "space_group": "Pbam", "property": "altermagnetism and spin splitting", "method": {"name": "r²SCAN", "program": "dft", "known_error": "Its classing of a given order agreed with a second analysis for all 137 antiferromagnets in our tests, so it is as sure as the calculated order and structure."}, "notes": ["The values leave out spin–orbit coupling.", "The remaining notes are on the crystal's structure and ground state.", "r²SCAN can give a metal moments that are too large, or that the real one lacks, and can choose the wrong order."], "structure": {"cell": {"a": 5.542, "b": 11.085, "c": 3.947}, "sites": [["Ti", "4g", 0.2355, 0.1303, 0], ["Pd", "2b", 0, 0, 0.5], ["Pd", "4g", 0.2466, 0.3744, 0], ["Pd", "4h", 0.0082, 0.7505, 0.5], ["Au", "2d", 0, 0.5, 0.5]], "relaxed_in": "r²SCAN", "starting_structure": "a calculated one from the Alexandria database"}, "values": {"is_altermagnet": false, "largest_spin_moment_within_a_sphere_μB": 0.59, "best_other_order_less_best_altermagnet_meV_per_magnetic_atom": -26}, "ground_state": {"method": "r²SCAN", "program": "dft", "energy_above_hull_meV_per_atom": 53, "magnetic_order": "antiferromagnetic"}, "notes_on_the_results": {"notes": ["In the calculated order, spins are opposed in all of the Ti–Ti pairs at 3.84 Å and in all at 3.89 Å. The real crystal's pattern can be another.", "It isn't an altermagnet, since a translation takes one spin's atoms to the other's, which makes the two spins' bands the same at every k-point. Of the orders that were searched, the best altermagnet lies 26 meV per Ti higher. That compares the best order of each sort on the structure and k-points of the search's rougher runs, and so leaves out what each gains by relaxing."]}}